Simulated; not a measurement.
{"fragment": "SiIN(C(CH3)(NCH3))(CH3)", "formula": "SiC4H9N2I", "face": "CoSi₂(111)", "about": "Part of a network of reactions for the thermal atomic layer deposition of CoSi2 on itself. The slab was cut from the crystal at rev-vdW-DF2's lattice (a = 5.349 Å), and is 10.7 Å thick, with its lowest 50% of atoms held and Si outermost. In rev-vdW-DF2 it had the lowest surface energy of 18 endings of 9 low-index faces that aren't polar, each in its smallest cell, at chemical potentials midway between those of the film's equilibria with its two neighbouring solids. In rev-vdW-DF2's tests of this slab with Cl, CO and an adatom, a finer k-mesh than the energies' moved an energy of adsorption by up to 0.02 eV (1.6%), a wider cell (where the site was the same) by 0.01 eV (1.2%), and more held layers by 0.09 eV (7.5%), where the percentages are of those energies' mean size.", "method": "Plane-wave PAW DFT. rev-vdW-DF2 made the structures and vibrations, from starts that learned potentials proposed, and r²SCAN+rVV10, optB88-vdW and RPBE are single points on those structures. optB88-vdW is close kin to rev-vdW-DF2, so their agreement shows little, and RPBE has no dispersion, so it binds large fragments too weakly. A star marks what is adsorbed. Each fragment is alone in its cell on a clean face, where a film that grows is crowded and rough. Energies are electronic, with no zero-point energy unless they say so. The slab is Co36Si72, with its lowest 54 atoms held, in a cell of 1.12 nm² by 27.5 Å, with a dipole correction. Its k-mesh is 2×2 shifted for structures and 3×3 shifted for energies, which are extrapolated from a Gaussian smearing of 0.2 eV. Each energy had a search for lower electronic states. rev-vdW-DF2's also tested for a magnet, and the other methods have spin only where it found one. Free molecules and solids were relaxed in rev-vdW-DF2 too, in cells and meshes of their own, and each method has one cutoff for them and the slab. Atoms count as bonded within 1.22 times the sum of their covalent radii plus 0.1 Å, and hollows of different stacking aren't told apart. Wavenumbers are with the slab held still, so by the reduced mass the stretch of a bond to one of its atoms is too low, by up to about half where that atom is much the lighter.", "search": "The learned potential PET-MAD relaxed 112 starts, which were made by docking it at random sites. It then tried 96 changes to the lowest. Another learned potential relaxed 144 more starts. DFT relaxed 3 of the proposed structures.", "known_errors": ["Against 9 binding energies of H, O and small molecules on Ru, Rh and Ir, derived from measurements, the mean absolute error was 0.33 eV (29% of the mean size) in rev-vdW-DF2, 0.49 (43%) in r²SCAN+rVV10, 0.33 (29%) in optB88-vdW and 0.29 (25%) in RPBE. In rev-vdW-DF2, all of them were too strong. RPBE's error is mostly that of NH₃ and two alkanes, which it binds too weakly or not at all. In rev-vdW-DF2, 7 differences between them of over 0.2 eV (0.61 on average) were 25% off, and 100% had the right sign. So rev-vdW-DF2 missed our pass mark (0.2 eV and 25%, with differences under 50% off and 85% right in sign). Trends between faces are barely tested. No measured case had a halogen, a precursor or a large ligand, or was on Mo or a compound.", "A random 75 early fragments were searched again, about three times as hard and from another seed. In rev-vdW-DF2 that found a state over 0.1 eV lower (3% of a mean formation energy) in 6 of them, by at most 0.8 eV. The larger ones among them had had about 50 to 65 starts on PET-MAD, where later ones have 112."], "first_starts_that_became_something_else_on_PET-MAD": {"SiN(C(CH3)(NCH3))(CH3)* + I*": 12, "[CH3][N]1[C]2([CH3])[N]([CH3])[Si]12[I]*": 7, "cyclo[C(CH3)(NCH3)N(CH3)SiI]*": 3, "Me-amd* + SiI*": 3, "others": 7}, "formation_energy_eV": {"reaction": "4 CH4(g) + 2 NH3(g) + SiH4(g) + HI(g) → SiIN(C(CH3)(NCH3))(CH3)* + 9 H2(g)", "rev-vdW-DF2": 1.28, "r²SCAN+rVV10": 1.55, "optB88-vdW": 1.21, "RPBE": 3.82, "range": "2.61 eV, 133% of their mean size (0.34 eV without RPBE)", "signs": "agree"}, "in_rev-vdW-DF2": {"bonded": "N to 1 Si; Si to 1 Co and 2 Si", "bonds_to_the_slab_Å": {"N5–Si(s)": [1.91], "Si16–Co(s)": [2.19], "Si16–Si(s)": [2.31, 2.87]}, "own_bonds_Å": {"C1–N5": 1.47, "N5–C6": 1.34, "C6–C7": 1.5, "C6–N11": 1.34, "N11–C12": 1.47, "N11–Si16": 1.82, "Si16–I17": 2.51}, "bader_charge_e": -0.21, "bader_charges_e": {"C1": 0.31, "N5": -1.37, "C6": 1.03, "C7": 0.01, "N11": -1.43, "C12": 0.32, "Si16": 1.1, "I17": -0.49}, "work_function_eV": {"clean": 5.15, "with_it": 3.83}, "d_band_centre_of_the_bonded_atoms_when_clean_eV": -1.26, "largest_move_of_a_slab_atom_Å": 0.25, "poses_and_their_eV_above_it_on_the_structures_mesh": [["N to 1 Si; Si to 1 Co and 2 Si", 0.0], ["N to 1 Co and 1 Si; C to 1 Si; Si to 1 Co and 2 Si", 0.31], ["N to 1 Co and 1 Si; Si to 1 Co and 2 Si", 0.34]], "structure_Å": "C1 0.00 0.00 2.63; H2 0.41 0.98 2.32; H3 -0.02 -0.06 3.73; H4 -1.03 -0.07 2.25; N5 0.76 -1.12 2.07; C6 1.81 -1.57 2.76; C7 2.51 -0.72 3.78; H8 2.21 0.33 3.70; H9 3.60 -0.78 3.61; H10 2.32 -1.08 4.80; N11 2.27 -2.80 2.50; C12 3.46 -3.32 3.20; H13 4.35 -2.74 2.93; H14 3.62 -4.35 2.89; H15 3.31 -3.29 4.29; Si16 1.24 -3.97 1.56; I17 0.08 -5.13 3.46; Si(s) 0.57 -1.53 0.21; Co(s) 0.57 -3.72 -0.51; Si(s) 2.61 -5.01 0.03"}, "run_times": ["a search for a fragment's poses with the learned potential PET-MAD (125 atoms): 1,318 s on 16 vCPUs (Intel Xeon).", "relaxations with a learned potential, and not DFT (125 atoms): 45 s on one shared H100.", "rev-vdW-DF2 relaxation of a slab, 4 runs (108 to 125 atoms): 32 to 337 s each on 16 vCPUs (AMD EPYC, Intel Xeon).", "rev-vdW-DF2 single point on a slab, with a search for lower electronic states, 3 runs (108 to 125 atoms): 19 to 443 s each on 16 vCPUs (AMD EPYC, Intel Xeon).", "r²SCAN+rVV10 single point on a slab, with a search for lower electronic states, 2 runs (108 to 125 atoms): 115 to 210 s each on 16 vCPUs (AMD EPYC).", "optB88-vdW single point on a slab, with a search for lower electronic states, 2 runs (108 to 125 atoms): 45 to 97 s each on 16 vCPUs (AMD EPYC).", "RPBE single point on a slab, with a search for lower electronic states, 2 runs (108 to 125 atoms): 34 to 52 s each on 16 vCPUs (AMD EPYC).", "rev-vdW-DF2 force constants of an adsorbate by finite differences in the DFT code, 3 runs (125 atoms): 899 to 1,378 s each on 16 vCPUs (Intel Xeon)."]}